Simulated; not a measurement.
{"formula": "Hf3Ni2Ge3", "space_group": "Cmcm", "property": "orbital make-up of the electronic states", "method": {"name": "r²SCAN, with Löwdin's projections of the states", "program": "our DFT code", "known_error": "In our tests on 61 crystals, our DFT code and VASP agreed within 0.05 eV on a centre and 1 point on a share nine times in ten, but another choice of orbitals often changes a share by 10 to 60% of itself, and typically moves a centre by 0.1 eV, or by 0.3 for an early metal's d and 0.7 for a metal's p."}, "notes": ["Our DFT code projects the states on free atoms' orbitals, made orthogonal by Löwdin's method, and our own script averages over energy, so counts and shares are approximate.", "A shell's centre is the mean energy of the middle 80% of its filled states, over all its element's atoms, and its marks are the means around their 10% and 90% points. Its count includes its share of the bonds, so a formally empty shell has one too.", "Energies are from the Fermi level, and states are counted down to −12 eV, or −17 for Hf 5d, Ge 4s and Ge 4p. A shell may have gaps between its marks, so its centre is a mean and needn't be a level. Weight in a distant band can pull a mark far out, and the centre too.", "Densities of states are of both spins, and are converged to about 5%, except beside narrow peaks and in dips. Those at the Fermi level are averaged over about 0.1 eV, so beside a steep edge they take in its tail.", "The rest of the states lies in shells that aren't named, such as most elements' outer s, or in no orbital, as between the atoms. Most metals' empty p shells aren't projected on, so their neighbours' counts and shares take in part of that weight.", "These states are calculated without spin–orbit coupling, which would split Hf 5d."], "structure": {"cell": {"a": 3.899, "b": 9.896, "c": 13.168}, "sites": [["Hf", "4c", 0, 0.1366, 0.25], ["Hf", "8f", 0, 0.427, 0.1171], ["Ni", "8f", 0, 0.2811, 0.5953], ["Ge", "4c", 0, 0.8468, 0.25], ["Ge", "8f", 0, 0.1174, 0.041]], "relaxed_in": "r²SCAN", "starting_structure": "a calculated one from the Open Quantum Materials Database"}, "values": {"filled_shells": {"Hf 5d": {"electrons_per_atom": 3.1, "centre_eV": -2.49, "lower_mark_eV": -7.3, "upper_mark_eV": -0.4}, "Ni 3d": {"electrons_per_atom": 8.9, "centre_eV": -2.36, "lower_mark_eV": -3.8, "upper_mark_eV": -1.0}, "Ge 4s": {"electrons_per_atom": 1.3, "centre_eV": -9.64, "lower_mark_eV": -11.6, "upper_mark_eV": -5.4}, "Ge 4p": {"electrons_per_atom": 3.1, "centre_eV": -3.8, "lower_mark_eV": -6.7, "upper_mark_eV": -1.3}}, "states_at_the_fermi_level_per_eV_per_atom": 0.44, "mean_states_per_eV_per_atom_in_ranges_from_the_fermi_level": {"−1.5 to 0 eV": 0.67, "−0.3 to 0 eV": 0.55, "0 to 0.3 eV": 0.41, "0 to 1.5 eV": 0.36}, "shares_at_the_fermi_level_percent": {"Hf 5d": 56, "Ni 3d": 25, "Ge 4p": 12, "Ge 4s": 1, "the rest": 5}, "states_at_the_fermi_level_per_eV_per_atom_of_its_element": {"Hf 5d": 0.66, "Ni 3d": 0.44, "Ge 4s": 0.01, "Ge 4p": 0.15}}, "ground_state": {"method": "r²SCAN", "program": "our DFT code", "energy_above_hull_meV_per_atom": 36, "magnetic_order": "none"}, "notes_on_the_results": {"notes": ["Within 1.5 eV of the Fermi level the density of states, per eV and atom and averaged over about 0.1 eV, is highest (0.89) at −1.25 eV. Within 1.5 eV of the Fermi level it is lowest (0.24) at +1.25 eV."]}, "run_times": {"this_property": ["Our DFT code, r²SCAN single point with density of states (16 atoms, 300 k-points, 1,620-point k-mesh for the density of states): 77 s on 16 vCPUs (AMD EPYC)."]}}